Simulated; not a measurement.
{"formula": "Al2CS", "space_group": "P-4m2", "property": "orbital make-up of the electronic states", "method": {"name": "r²SCAN, with Löwdin's projections of the states", "program": "our DFT code", "known_error": "In our tests on 61 crystals, our DFT code and VASP agreed within 0.05 eV on a centre and 1 point on a share nine times in ten, but another choice of orbitals often changes a share by 10 to 60% of itself, and typically moves a centre by 0.1 eV, or by 0.3 for an early metal's d and 0.7 for a metal's p."}, "notes": ["Our DFT code projects the states on free atoms' orbitals, made orthogonal by Löwdin's method, and our own script averages over energy, so counts and shares are approximate.", "A shell's centre is the mean energy of the middle 80% of its filled states, over all its element's atoms, and its marks are the means around their 10% and 90% points. Its count includes its share of the bonds, so a formally empty shell has one too.", "Energies are from the valence-band top, and states are counted down to −17 eV. A shell may have gaps between its marks, so its centre is a mean and needn't be a level. Weight in a distant band can pull a mark far out, and the centre too.", "The shares of the highest filled and the lowest empty state are means over any states that are degenerate with them. Those within 0.3 eV can differ, since a flatter band nearby can outweigh that state.", "The rest of the states lies in shells that aren't named, such as most elements' outer s, or in no orbital, as between the atoms."], "caution": "The crystal's structure or ground state is in some doubt; see the notes after the results.", "values": {"filled_shells": {"Al 3p": {"electrons_per_atom": 1.5, "centre_eV": null, "lower_mark_eV": null, "upper_mark_eV": -1.0}, "C 2p": {"electrons_per_atom": 3.9, "centre_eV": -1.74, "lower_mark_eV": -4.7, "upper_mark_eV": -0.5}, "S 3p": {"electrons_per_atom": 4.7, "centre_eV": -3.74, "lower_mark_eV": -5.7, "upper_mark_eV": -1.3}}, "shares_within_0.3_eV_of_the_valence_band_top_percent": {"C 2p": 63, "S 3p": 26, "Al 3p": 6, "the rest": 5}, "shares_within_0.3_eV_of_the_conduction_band_bottom_percent": {"Al 3p": 75, "C 2p": 2, "S 3p": 1, "the rest": 21}, "shares_of_the_highest_filled_state_percent": {"C 2p": 67, "S 3p": 27, "the rest": 6}, "shares_of_the_lowest_empty_state_percent": {"Al 3p": 79, "the rest": 21}}, "structure": {"cell": {"a": 3.443, "c": 5.131}, "sites": [["Al", "2g", 0, 0.5, 0.1885], ["C", "1a", 0, 0, 0], ["S", "1c", 0.5, 0.5, 0.5]], "relaxed_in": "r²SCAN", "starting_structure": "a calculated one from the Open Quantum Materials Database"}, "ground_state": {"method": "r²SCAN", "program": "our DFT code", "energy_above_hull_meV_per_atom": 48, "magnetic_order": "none"}, "notes_on_the_results": {"notes": ["Part of Al 3p lies far down, among the s bands, which pull its lower mark down to −13.0 eV, and can pull its centre too, which comes out at −5.61 eV, so neither is given as a value.", "The remaining notes are on the crystal's structure and ground state.", "The crystal lies 48 meV per atom above another structure of this formula, one from OQMD in space group I-42d.", "At its size, the gap in r²SCAN is typically 20 to 40% too narrow, by our tests, and can be under half the real one."]}, "run_times": {"this_property": ["Our DFT code, r²SCAN single point with density of states (4 atoms, 486 k-points, 2,816-point k-mesh for the density of states): 9 s on 4 vCPUs (Intel Xeon)."]}}